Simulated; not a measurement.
{"title": "Infrared bands before and after a step. Dissociative adsorption, on bare monoclinic HfO₂(-111): SiMe₂(NMe₂)₂ dissociates at its bond to NMe₂", "sort": "dissociative adsorption", "process": "Steps of this sort occur in an inhibitor's adsorption for area-selective deposition. These molecules and this surface are one of many combinations that were calculated for comparison, and need not be a working process.", "equation": "SiMe₂(NMe₂)₂ → SiMe₂(NMe₂)* + NMe₂*", "notation": "A star marks what is bound to the surface. Me is methyl and NMe₂ is dimethylamido.", "surface": "bare monoclinic HfO₂(-111)", "molecules": ["SiMe₂(NMe₂)₂, bis(dimethylamino)dimethylsilane"], "series": [{"series": "on several surfaces: SiMe₂(NMe₂)₂ dissociates at its bond to NMe₂", "what_changes": "the surface", "here": "bare monoclinic HfO₂(-111)"}, {"series": "on bare monoclinic HfO₂(-111): a precursor of Si dissociates at its bond to NMe₂", "what_changes": "the rest of the precursor", "here": "SiMe₂(NMe₂)₂"}], "method": {"structures": "The slab was cut from the bulk crystal, with 3 trilayers, of which the lowest is held. Its back is bare and relaxed. The cell has r²SCAN+rVV10's own lattice constants. A learned potential (or in a few steps a rule) proposed the step's product, and r²SCAN+rVV10 in our DFT code relaxed it and the surface before the step. Lower forms may exist. The periodic cell is 11.87 by 12.09 Å at 114°, with about 10 Å of vacuum along z. For this record each method relaxed all but the 36 held atoms again, in that same cell, by our quasi-Newton optimiser on VASP's forces, to 0.015 eV/Å unless a doubt says otherwise.", "dft": "Plane-wave PAW DFT in VASP 6.6.1, with a cutoff of 520 eV, the Γ point alone, Gaussian smearing of 0.01 eV, a dipole correction, and no spin unless a note says so. A value is r²SCAN+rVV10's unless it names another method.", "vibrations": "Each method's force constants are from central differences of its forces, at ±0.03 Å, or ±0.015 Å for an H on C, N, O, F or another H. Only the atoms whose positions are listed move: the added and the reacting groups, some other groups whose bond to H the step stretches, shortens or turns, and some of the atoms that hold them. The others are held in place, and atoms that a translation of the slab relates share their constants.", "bands": "A band gathers nearby modes with one assignment, and gives their summed intensity and their mean wavenumber, weighted by the intensities of r²SCAN+rVV10's modes. Another method's modes, and those with every moving H replaced by D, are matched by overlap, and left out where that is poor. Modes under 300 cm⁻¹ aren't given, nor the slab's own, nor most that are dark because like groups move out of phase. A band's coupling is the kinetic energy that the held neighbours would have as free masses, as a share of its own. It's stated from 4%, where the band is less sure, and the band is left out from 8%, or from 30% for a ligand's own motion. Some that are given still lie among the slab's own phonons, and would mix with them.", "assignments": "Our code makes the assignments, by each bond's share of the potential energy and the bends' kinetic energies. Shares are rough for bends, and for bonds in a ring or a bridge, so a name with a share under half is unsure too. “On” lists a group's bonded neighbours, and a dash says nothing of a bond's order. Symmetric and antisymmetric compare a bridge's bonds to like atoms, and otherwise the like bonds of the atom that is named first. A skeletal bend changes the directions of the named atom's bonds to heavy atoms. Its share is scaled down above 1100 cm⁻¹, where such motion is mostly recoil. A force constant is the Cartesian one between the bond's two atoms, along the bond, and not a valence one.", "intensities": "An intensity is the usual double-harmonic one, per mole of cells, for only the named directions of the field. The normal one is from the slope of the whole cell's dipole, so it includes the slab's screening, and is that for a field in the vacuum. The in-plane one sums both directions, from PBEsol's Born charges by perturbation theory, with no dipole correction. These are rough on so few k-points, and what their sum misses zero by is taken off the slab's own heavy atoms. ", "anharmonicity": "“With anharmonicity” is an estimate for stretches of H, which takes each bond as a Morse oscillator whose exponent is from DFT's forces at ±0.06 Å, with one exponent for all of a carbon's H. It's rough for hydrogen-bonded groups."}, "known_errors": ["Against 27 measured bands of groups on oxides and nitrides, mostly as powders or films, r²SCAN+rVV10's wavenumbers (with anharmonicity for stretches of H, and otherwise harmonic) are a median 1.5% off, or 27 cm⁻¹, with 11 too high. 25 are within 6%, and the worst is 9% off. Of 24 differences of 20 cm⁻¹ or more between like bands, 19 have the right sign, and their median error is 60%. 2 more measured bands couldn't be matched with a calculated one. 1 hadn't finished, and couldn't turn the verdict. That missed our marks, which were a median of 2.5%, nine in ten within 6%, four signs in five, and differences to 50%.", "Intensities weren't checked on surfaces. In 21 measured bands of 8 small gases, r²SCAN+rVV10's are a median 18% off, and lie between 0.7 and 1.6 times the measured ones, which are themselves unsure by 10 to 20%.", "On 10 structures, letting one more shell of atoms move moved the bands above 1200 cm⁻¹ by a median of under 0.1% (at most 0.9%), and moved or split the lower ones by a median 0.7% (at most 7.4%). The former's intensities of over 10 km/mol changed by a median of under 1% (at most 87%).", "On 10 structures, a cutoff of 800 eV with finer grids (or on a metal a finer k-mesh and semicore shells) moved the bands above 1200 cm⁻¹ by a median 0.4% (at most 0.9%), and moved or split the lower ones by a median 0.2% (at most 2.1%). The former's intensities of over 10 km/mol changed by a median 3% (at most 25%).", "Wavenumbers are unscaled, and are for this one structure at rest, with its periodic images moving in phase. Overtones, Fermi resonances, line widths, temperature, other conformers and sites, and coupling to groups that are held are all left out."], "after_the_step": {"moving_atoms": "Hf₃SiC₆H₁₈N₂O", "modes_given": "65 of 93", "bands": [{"assignment": "C–H stretch of CH₃ on N", "at": "C129", "modes": 1, "harmonic_per_cm": {"r²SCAN+rVV10": 3144, "rev-vdW-DF2": 3063, "PBEsol": 3032}, "with_anharmonicity_per_cm": 3003, "harmonic_with_D_per_cm": 2320, "normal_intensity_km_per_mol": {"r²SCAN+rVV10": 0.4, "rev-vdW-DF2": 0.5, "PBEsol": 1.3}, "in_plane_intensity_km_per_mol": {"PBEsol": 19}, "bond_Å": {"r²SCAN+rVV10": 1.088, "rev-vdW-DF2": 1.096, "PBEsol": 1.101}, "force_constant_eV_per_Å2": 31.0}, {"assignment": "antisymmetric C–H stretch of CH₃ on N", "at": "C118 C120", "modes": 2, "harmonic_per_cm": {"r²SCAN+rVV10": 3123, "rev-vdW-DF2": 3040, "PBEsol": 3051}, "range_per_cm": [3117, 3147], "with_anharmonicity_per_cm": 2993, "harmonic_with_D_per_cm": 2315, "normal_intensity_km_per_mol": {"r²SCAN+rVV10": 3.1, "rev-vdW-DF2": 3.0, "PBEsol": 3.8}, "in_plane_intensity_km_per_mol": {"PBEsol": 21}, "bond_Å": {"r²SCAN+rVV10": 1.089, "rev-vdW-DF2": 1.098, "PBEsol": 1.1}, "force_constant_eV_per_Å2": 30.6}, {"assignment": "antisymmetric C–H stretch of CH₃ on Si", "at": "C110 C114", "modes": 3, "harmonic_per_cm": {"r²SCAN+rVV10": 3099, "rev-vdW-DF2": 3015, "PBEsol": 3044}, "range_per_cm": [3092, 3103], "with_anharmonicity_per_cm": 2966, "harmonic_with_D_per_cm": 2292, "normal_intensity_km_per_mol": {"r²SCAN+rVV10": 9.0, "rev-vdW-DF2": 7.9, "PBEsol": 2.0}, "in_plane_intensity_km_per_mol": {"PBEsol": 11}, "bond_Å": {"r²SCAN+rVV10": 1.094, "rev-vdW-DF2": 1.102, "PBEsol": 1.103}, "force_constant_eV_per_Å2": 30.1}, {"assignment": "C–H stretch of CH₃ on N", "at": "C120", "modes": 1, "harmonic_per_cm": {"r²SCAN+rVV10": 3078, "rev-vdW-DF2": 2994, "PBEsol": 3007}, "with_anharmonicity_per_cm": 2948, "harmonic_with_D_per_cm": 2275, "normal_intensity_km_per_mol": {"r²SCAN+rVV10": 4.8, "rev-vdW-DF2": 3.4, "PBEsol": 3.2}, "in_plane_intensity_km_per_mol": {"PBEsol": 12}, "bond_Å": {"r²SCAN+rVV10": 1.093, "rev-vdW-DF2": 1.101, "PBEsol": 1.103}, "force_constant_eV_per_Å2": 29.8}, {"assignment": "C–H stretch of CH₃ on Si", "at": "C110", "modes": 1, "harmonic_per_cm": {"r²SCAN+rVV10": 3065, "rev-vdW-DF2": 2984, "PBEsol": 2999}, "with_anharmonicity_per_cm": 2925, "harmonic_with_D_per_cm": 2261, "normal_intensity_km_per_mol": {"r²SCAN+rVV10": 0.5, "rev-vdW-DF2": 0.3, "PBEsol": 0.2}, "in_plane_intensity_km_per_mol": {"PBEsol": 25}, "bond_Å": {"r²SCAN+rVV10": 1.095, "rev-vdW-DF2": 1.104, "PBEsol": 1.105}, "force_constant_eV_per_Å2": 29.8}, {"assignment": "antisymmetric C–H stretch of CH₃ on N", "at": "C118 C127", "modes": 2, "harmonic_per_cm": {"r²SCAN+rVV10": 3051, "rev-vdW-DF2": 2973, "PBEsol": 2987}, "range_per_cm": [3034, 3056], "by_field_per_cm": {"normal": 3040, "in_plane": 3054}, "with_anharmonicity_per_cm": 2918, "harmonic_with_D_per_cm": 2254, "normal_intensity_km_per_mol": {"r²SCAN+rVV10": 21, "rev-vdW-DF2": 15, "PBEsol": 14}, "in_plane_intensity_km_per_mol": {"PBEsol": 67}, "bond_Å": {"r²SCAN+rVV10": 1.096, "rev-vdW-DF2": 1.104, "PBEsol": 1.106}, "force_constant_eV_per_Å2": 28.6}, {"assignment": "symmetric C–H stretch of CH₃ on Si", "at": "C114", "modes": 1, "harmonic_per_cm": {"r²SCAN+rVV10": 3012, "rev-vdW-DF2": 2936, "PBEsol": 2954}, "with_anharmonicity_per_cm": 2885, "harmonic_with_D_per_cm": 2165, "normal_intensity_km_per_mol": {"r²SCAN+rVV10": 0.2, "rev-vdW-DF2": 0.3, "PBEsol": 0.1}, "in_plane_intensity_km_per_mol": {"PBEsol": 2.1}, "bond_Å": {"r²SCAN+rVV10": 1.094, "rev-vdW-DF2": 1.103, "PBEsol": 1.103}, "force_constant_eV_per_Å2": 30.1}, {"assignment": "symmetric C–H stretch of CH₃ on N", "at": "C118 C120", "modes": 2, "harmonic_per_cm": {"r²SCAN+rVV10": 2986, "rev-vdW-DF2": 2906, "PBEsol": 2916}, "range_per_cm": [2979, 2990], "with_anharmonicity_per_cm": 2855, "harmonic_with_D_per_cm": 2147, "normal_intensity_km_per_mol": {"r²SCAN+rVV10": 31, "rev-vdW-DF2": 37, "PBEsol": 30}, "in_plane_intensity_km_per_mol": {"PBEsol": 39}, "bond_Å": {"r²SCAN+rVV10": 1.097, "rev-vdW-DF2": 1.105, "PBEsol": 1.107}, "force_constant_eV_per_Å2": 28.8}, {"assignment": "symmetric C–H stretch of CH₃ on Si", "at": "C110", "modes": 1, "harmonic_per_cm": {"r²SCAN+rVV10": 2968, "rev-vdW-DF2": 2891, "PBEsol": 2850}, "with_anharmonicity_per_cm": 2828, "harmonic_with_D_per_cm": 2139, "normal_intensity_km_per_mol": {"r²SCAN+rVV10": 8.3, "rev-vdW-DF2": 11, "PBEsol": 60}, "in_plane_intensity_km_per_mol": {"PBEsol": 370}, "bond_Å": {"r²SCAN+rVV10": 1.099, "rev-vdW-DF2": 1.107, "PBEsol": 1.111}, "force_constant_eV_per_Å2": 29.0}, {"assignment": "antisymmetric C–H stretch of CH₃ on N", "at": "C127 C129", "modes": 2, "harmonic_per_cm": {"r²SCAN+rVV10": 2922, "rev-vdW-DF2": 2843, "PBEsol": 2861}, "range_per_cm": [2919, 2935], "with_anharmonicity_per_cm": 2783, "harmonic_with_D_per_cm": 2162, "normal_intensity_km_per_mol": {"r²SCAN+rVV10": 21, "rev-vdW-DF2": 30, "PBEsol": 8.9}, "in_plane_intensity_km_per_mol": {"PBEsol": 48}, "bond_Å": {"r²SCAN+rVV10": 1.105, "rev-vdW-DF2": 1.114, "PBEsol": 1.115}, "force_constant_eV_per_Å2": 26.2}, {"assignment": "symmetric C–H stretch of CH₃ on N", "at": "C127 C129", "modes": 2, "harmonic_per_cm": {"r²SCAN+rVV10": 2903, "rev-vdW-DF2": 2828, "PBEsol": 2832}, "range_per_cm": [2893, 2908], "by_field_per_cm": {"normal": 2906, "in_plane": 2901}, "with_anharmonicity_per_cm": 2767, "harmonic_with_D_per_cm": 2088, "normal_intensity_km_per_mol": {"r²SCAN+rVV10": 97, "rev-vdW-DF2": 80, "PBEsol": 53}, "in_plane_intensity_km_per_mol": {"PBEsol": 250}, "bond_Å": {"r²SCAN+rVV10": 1.105, "rev-vdW-DF2": 1.113, "PBEsol": 1.115}, "force_constant_eV_per_Å2": 26.3}, {"assignment": "antisymmetric deformation of CH₃ on N", "at": "C118 C120 C127 C129", "modes": 8, "harmonic_per_cm": {"r²SCAN+rVV10": 1483, "rev-vdW-DF2": 1439, "PBEsol": 1417}, "range_per_cm": [1458, 1505], "by_field_per_cm": {"normal": 1490, "in_plane": 1482}, "harmonic_with_D_per_cm": 1066, "normal_intensity_km_per_mol": {"r²SCAN+rVV10": 14, "rev-vdW-DF2": 12, "PBEsol": 16}, "in_plane_intensity_km_per_mol": {"PBEsol": 83}}, {"assignment": "antisymmetric deformation of CH₃ on Si", "at": "C110 C114", "share_percent": 80, "mixed_with": "umbrella of CH₃ on N (13%)", "modes": 4, "harmonic_per_cm": {"r²SCAN+rVV10": 1442, "rev-vdW-DF2": 1404, "PBEsol": 1379}, "range_per_cm": [1427, 1445], "harmonic_with_D_per_cm": 1040, "normal_intensity_km_per_mol": {"r²SCAN+rVV10": 3.1, "rev-vdW-DF2": 2.6, "PBEsol": 2.8}, "in_plane_intensity_km_per_mol": {"PBEsol": 13}}, {"assignment": "umbrella of CH₃ on N", "at": "C118 C120 C127 C129", "share_percent": 80, "mixed_with": "antisymmetric deformation of CH₃ on Si (13%)", "modes": 4, "harmonic_per_cm": {"r²SCAN+rVV10": 1432, "rev-vdW-DF2": 1393, "PBEsol": 1367}, "range_per_cm": [1407, 1453], "harmonic_with_D_per_cm": 1071, "normal_intensity_km_per_mol": {"r²SCAN+rVV10": 0.7, "rev-vdW-DF2": 1.3, "PBEsol": 2.0}, "in_plane_intensity_km_per_mol": {"PBEsol": 11}}, {"assignment": "umbrella of CH₃ on Si", "at": "C110 C114", "modes": 2, "harmonic_per_cm": {"r²SCAN+rVV10": 1274, "rev-vdW-DF2": 1245, "PBEsol": 1221}, "range_per_cm": [1268, 1281], "harmonic_with_D_per_cm": 1015, "normal_intensity_km_per_mol": {"r²SCAN+rVV10": 9.8, "rev-vdW-DF2": 9.8, "PBEsol": 3.0}, "in_plane_intensity_km_per_mol": {"PBEsol": 71}}, {"assignment": "rock of CH₃ on N", "at": "C118 C120 C127 C129", "share_percent": 65, "modes": 2, "harmonic_per_cm": {"r²SCAN+rVV10": 1256, "rev-vdW-DF2": 1218, "PBEsol": 1208}, "range_per_cm": [1253, 1260], "normal_intensity_km_per_mol": {"r²SCAN+rVV10": 25, "rev-vdW-DF2": 21, "PBEsol": 34}, "in_plane_intensity_km_per_mol": {"PBEsol": 24}}, {"assignment": "rock of CH₃ on N", "at": "C118 C120", "modes": 1, "harmonic_per_cm": {"r²SCAN+rVV10": 1177, "rev-vdW-DF2": 1141, "PBEsol": 1127}, "harmonic_with_D_per_cm": 958, "normal_intensity_km_per_mol": {"r²SCAN+rVV10": 0.7, "rev-vdW-DF2": 0.7, "PBEsol": 0.2}, "in_plane_intensity_km_per_mol": {"PBEsol": 10}}, {"assignment": "antisymmetric N–C stretch of CH₃ on N", "at": "C127 C129", "share_percent": 60, "mixed_with": "rock of CH₃ on N (26%)", "modes": 1, "harmonic_per_cm": {"r²SCAN+rVV10": 1159, "rev-vdW-DF2": 1131, "PBEsol": 1158}, "normal_intensity_km_per_mol": {"r²SCAN+rVV10": 0.3, "rev-vdW-DF2": 0.2, "PBEsol": 0.0}, "in_plane_intensity_km_per_mol": {"PBEsol": 74}, "bond_Å": {"r²SCAN+rVV10": 1.448, "rev-vdW-DF2": 1.453, "PBEsol": 1.444}, "force_constant_eV_per_Å2": 19.7}, {"assignment": "rock of CH₃ on N", "at": "C118 C120 C127 C129", "share_percent": 73, "mixed_with": "antisymmetric N–C stretch of CH₃ on N (16%)", "modes": 5, "harmonic_per_cm": {"r²SCAN+rVV10": 1121, "rev-vdW-DF2": 1090, "PBEsol": 1085}, "range_per_cm": [1065, 1140], "harmonic_with_D_per_cm": 908, "normal_intensity_km_per_mol": {"r²SCAN+rVV10": 2.1, "rev-vdW-DF2": 2.3, "PBEsol": 2.5}, "in_plane_intensity_km_per_mol": {"PBEsol": 56}}, {"assignment": "antisymmetric N–C stretch of CH₃ on N", "at": "C118 C120", "share_percent": 60, "mixed_with": "rock of CH₃ on N (23%)", "modes": 1, "harmonic_per_cm": {"r²SCAN+rVV10": 1049, "rev-vdW-DF2": 1020, "PBEsol": 1025}, "normal_intensity_km_per_mol": {"r²SCAN+rVV10": 0.0, "rev-vdW-DF2": 0.0, "PBEsol": 0.0}, "in_plane_intensity_km_per_mol": {"PBEsol": 22}, "bond_Å": {"r²SCAN+rVV10": 1.478, "rev-vdW-DF2": 1.483, "PBEsol": 1.472}, "force_constant_eV_per_Å2": 17.4}, {"assignment": "symmetric N–C stretch of CH₃ on N", "at": "C127 C129", "share_percent": 58, "mixed_with": "Si–O stretch of O on two Hf and Si (16%)", "modes": 1, "harmonic_per_cm": {"r²SCAN+rVV10": 982, "rev-vdW-DF2": 955, "PBEsol": 973}, "normal_intensity_km_per_mol": {"r²SCAN+rVV10": 130, "rev-vdW-DF2": 84, "PBEsol": 63}, "in_plane_intensity_km_per_mol": {"PBEsol": 13}, "bond_Å": {"r²SCAN+rVV10": 1.449, "rev-vdW-DF2": 1.454, "PBEsol": 1.445}, "force_constant_eV_per_Å2": 19.7}, {"assignment": "Si–O stretch of O on two Hf and Si", "at": "O107", "share_percent": 37, "mixed_with": "symmetric N–C stretch of CH₃ on N (34%)", "modes": 1, "harmonic_per_cm": {"r²SCAN+rVV10": 972, "rev-vdW-DF2": 937, "PBEsol": 951}, "normal_intensity_km_per_mol": {"r²SCAN+rVV10": 14, "rev-vdW-DF2": 26, "PBEsol": 8.1}, "in_plane_intensity_km_per_mol": {"PBEsol": 25}, "bond_Å": {"r²SCAN+rVV10": 1.629, "rev-vdW-DF2": 1.645, "PBEsol": 1.643}, "force_constant_eV_per_Å2": 25.1}, {"assignment": "symmetric N–C stretch of CH₃ on N", "at": "C118 C120", "share_percent": 59, "modes": 1, "harmonic_per_cm": {"r²SCAN+rVV10": 943, "rev-vdW-DF2": 914, "PBEsol": 926}, "harmonic_with_D_per_cm": 823, "normal_intensity_km_per_mol": {"r²SCAN+rVV10": 56, "rev-vdW-DF2": 81, "PBEsol": 110}, "in_plane_intensity_km_per_mol": {"PBEsol": 120}, "bond_Å": {"r²SCAN+rVV10": 1.478, "rev-vdW-DF2": 1.482, "PBEsol": 1.472}, "force_constant_eV_per_Å2": 17.5}, {"assignment": "rock of CH₃ on Si", "at": "C110 C114", "modes": 2, "harmonic_per_cm": {"r²SCAN+rVV10": 836, "rev-vdW-DF2": 819, "PBEsol": 807}, "range_per_cm": [822, 838], "harmonic_with_D_per_cm": 708, "normal_intensity_km_per_mol": {"r²SCAN+rVV10": 2.3, "rev-vdW-DF2": 1.0, "PBEsol": 3.2}, "in_plane_intensity_km_per_mol": {"PBEsol": 270}}, {"assignment": "antisymmetric Si–C stretch of CH₃ on Si", "at": "C110 C114", "share_percent": 57, "mixed_with": "rock of CH₃ on Si (21%); skeletal bend at Si on two C, N and O (18%)", "modes": 1, "harmonic_per_cm": {"r²SCAN+rVV10": 802, "rev-vdW-DF2": 784, "PBEsol": 783}, "harmonic_with_D_per_cm": 725, "normal_intensity_km_per_mol": {"r²SCAN+rVV10": 1.3, "rev-vdW-DF2": 1.3, "PBEsol": 0.7}, "in_plane_intensity_km_per_mol": {"PBEsol": 110}, "bond_Å": {"r²SCAN+rVV10": 1.851, "rev-vdW-DF2": 1.862, "PBEsol": 1.857}, "force_constant_eV_per_Å2": 15.7}, {"assignment": "rock of CH₃ on Si", "at": "C110 C114", "modes": 1, "harmonic_per_cm": {"r²SCAN+rVV10": 740, "rev-vdW-DF2": 727, "PBEsol": 710}, "harmonic_with_D_per_cm": 576, "normal_intensity_km_per_mol": {"r²SCAN+rVV10": 0.0, "rev-vdW-DF2": 0.0, "PBEsol": 0.0}, "in_plane_intensity_km_per_mol": {"PBEsol": 11}}, {"assignment": "symmetric Si–C stretch of CH₃ on Si", "at": "C110 C114", "share_percent": 61, "modes": 1, "harmonic_per_cm": {"r²SCAN+rVV10": 694, "rev-vdW-DF2": 675, "PBEsol": 677}, "harmonic_with_D_per_cm": 598, "normal_intensity_km_per_mol": {"r²SCAN+rVV10": 1.4, "rev-vdW-DF2": 0.8, "PBEsol": 1.0}, "in_plane_intensity_km_per_mol": {"PBEsol": 51}, "bond_Å": {"r²SCAN+rVV10": 1.85, "rev-vdW-DF2": 1.86, "PBEsol": 1.855}, "force_constant_eV_per_Å2": 15.7}, {"assignment": "rock of CH₃ on Si", "at": "C110 C114", "share_percent": 57, "mixed_with": "antisymmetric Si–C stretch of CH₃ on Si (34%)", "modes": 1, "harmonic_per_cm": {"r²SCAN+rVV10": 684, "rev-vdW-DF2": 668, "PBEsol": 660}, "harmonic_with_D_per_cm": 546, "normal_intensity_km_per_mol": {"r²SCAN+rVV10": 0.1, "rev-vdW-DF2": 0.4, "PBEsol": 0.0}, "in_plane_intensity_km_per_mol": {"PBEsol": 6.7}}, {"assignment": "Si–N stretch of N on two C, Hf and Si", "at": "N119", "share_percent": 31, "mixed_with": "symmetric Si–C stretch of CH₃ on Si (19%); symmetric N–C stretch of CH₃ on N (15%)", "modes": 1, "harmonic_per_cm": {"r²SCAN+rVV10": 603, "rev-vdW-DF2": 583, "PBEsol": 589}, "harmonic_with_D_per_cm": 540, "normal_intensity_km_per_mol": {"r²SCAN+rVV10": 1.7, "rev-vdW-DF2": 1.3, "PBEsol": 1.5}, "in_plane_intensity_km_per_mol": {"PBEsol": 15}, "bond_Å": {"r²SCAN+rVV10": 1.804, "rev-vdW-DF2": 1.817, "PBEsol": 1.813}, "force_constant_eV_per_Å2": 12.7}, {"assignment": "skeletal bend at N on two C and Hf", "at": "N128", "share_percent": 38, "mixed_with": "Hf–N stretch of N on two C and Hf (31%); rock of CH₃ on N (17%)", "modes": 1, "harmonic_per_cm": {"r²SCAN+rVV10": 533, "rev-vdW-DF2": 519, "PBEsol": 510}, "harmonic_with_D_per_cm": 460, "normal_intensity_km_per_mol": {"r²SCAN+rVV10": 13, "rev-vdW-DF2": 12, "PBEsol": 13}, "in_plane_intensity_km_per_mol": {"PBEsol": 0.9}}, {"assignment": "skeletal bend at Si on two C, N and O", "at": "Si109", "share_percent": 43, "mixed_with": "antisymmetric Hf–O stretch of O on two Hf and Si (15%)", "coupling_percent": 8, "modes": 1, "harmonic_per_cm": {"r²SCAN+rVV10": 487, "rev-vdW-DF2": 473, "PBEsol": 467}, "harmonic_with_D_per_cm": 471, "normal_intensity_km_per_mol": {"r²SCAN+rVV10": 6.2, "rev-vdW-DF2": 5.5, "PBEsol": 5.1}, "in_plane_intensity_km_per_mol": {"PBEsol": 250}}, {"assignment": "skeletal bend at N on two C, Hf and Si", "at": "N119", "share_percent": 38, "mixed_with": "skeletal bend at Si on two C, N and O (25%)", "modes": 1, "harmonic_per_cm": {"r²SCAN+rVV10": 418, "rev-vdW-DF2": 406, "PBEsol": 396}, "harmonic_with_D_per_cm": 369, "normal_intensity_km_per_mol": {"r²SCAN+rVV10": 3.0, "rev-vdW-DF2": 3.1, "PBEsol": 3.1}, "in_plane_intensity_km_per_mol": {"PBEsol": 34}}, {"assignment": "skeletal bend at Si on two C, N and O", "at": "Si109", "share_percent": 45, "mixed_with": "skeletal bend at Hf on N and six O (18%)", "coupling_percent": 5, "modes": 1, "harmonic_per_cm": {"r²SCAN+rVV10": 372, "rev-vdW-DF2": 359, "PBEsol": 357}, "harmonic_with_D_per_cm": 346, "normal_intensity_km_per_mol": {"r²SCAN+rVV10": 0.1, "rev-vdW-DF2": 0.1, "PBEsol": 0.2}, "in_plane_intensity_km_per_mol": {"PBEsol": 59}}, {"assignment": "skeletal bend at N on two C and Hf", "at": "N128", "share_percent": 36, "mixed_with": "skeletal bend at Hf on N and six O (16%)", "coupling_percent": 4, "modes": 1, "harmonic_per_cm": {"r²SCAN+rVV10": 344, "rev-vdW-DF2": 335, "PBEsol": 335}, "harmonic_with_D_per_cm": 306, "normal_intensity_km_per_mol": {"r²SCAN+rVV10": 6.7, "rev-vdW-DF2": 7.5, "PBEsol": 6.5}, "in_plane_intensity_km_per_mol": {"PBEsol": 61}}, {"assignment": "torsion of CH₃ on N", "at": "C120", "share_percent": 28, "mixed_with": "skeletal bend at N on two C and Hf (21%)", "modes": 1, "harmonic_per_cm": {"r²SCAN+rVV10": 339, "rev-vdW-DF2": 327, "PBEsol": 319}, "harmonic_with_D_per_cm": 291, "normal_intensity_km_per_mol": {"r²SCAN+rVV10": 1.1, "rev-vdW-DF2": 0.0, "PBEsol": 0.6}, "in_plane_intensity_km_per_mol": {"PBEsol": 5.2}, "lower_modes": "Most of the intensity with this assignment is in modes under 300 cm⁻¹, which aren't given, if all three directions of the field are summed."}, {"assignment": "Hf–N stretch of N on two C and Hf", "at": "N128", "share_percent": 33, "mixed_with": "torsion of CH₃ on N (25%)", "coupling_percent": 7, "modes": 1, "harmonic_per_cm": {"r²SCAN+rVV10": 313, "rev-vdW-DF2": 309, "PBEsol": 307}, "harmonic_with_D_per_cm": 280, "normal_intensity_km_per_mol": {"r²SCAN+rVV10": 3.7, "rev-vdW-DF2": 2.6, "PBEsol": 3.0}, "in_plane_intensity_km_per_mol": {"PBEsol": 30}, "bond_Å": {"r²SCAN+rVV10": 2.08, "rev-vdW-DF2": 2.088, "PBEsol": 2.08}, "force_constant_eV_per_Å2": 12.4}, {"assignment": "torsion of CH₃ on N", "at": "C118 C120", "share_percent": 45, "coupling_percent": 5, "modes": 1, "harmonic_per_cm": {"r²SCAN+rVV10": 303, "rev-vdW-DF2": 292, "PBEsol": 290}, "normal_intensity_km_per_mol": {"r²SCAN+rVV10": 1.2, "rev-vdW-DF2": 1.1, "PBEsol": 0.3}, "in_plane_intensity_km_per_mol": {"PBEsol": 9.4}, "lower_modes": "Most of the intensity with this assignment is in modes under 300 cm⁻¹, which aren't given, if all three directions of the field are summed."}], "agreement": "rev-vdW-DF2's wavenumbers lie a mean 2.7% below r²SCAN+rVV10's, and it agrees on the order of 132 of 132 pairs of bands 20 to 200 cm⁻¹ apart. PBEsol's wavenumbers lie a mean 3.1% below r²SCAN+rVV10's, and it agrees on the order of 129 of 132 pairs of bands 20 to 200 cm⁻¹ apart.", "positions_Å": "Hf83 2.16 9.06 11.96; Hf92 5.13 10.58 12.71; Hf97 -0.65 10.89 12.64; O107 1.11 9.92 13.58; Si109 0.94 10.20 15.17; C110 2.22 11.38 15.81; H111 3.21 10.99 15.52; H112 2.13 12.37 15.37; H113 2.19 11.48 16.90; C114 0.92 8.62 16.14; H115 0.25 7.88 15.70; H116 0.63 8.76 17.18; H117 1.93 8.20 16.13; C118 -1.81 10.20 15.68; N119 -0.69 10.98 15.11; C120 -0.75 12.34 15.67; H121 -1.79 10.23 16.77; H122 -2.76 10.65 15.35; H123 -1.78 9.17 15.34; H124 -1.74 12.77 15.48; H125 0.00 12.99 15.21; H126 -0.58 12.32 16.76; C127 5.30 9.34 15.61; N128 5.34 10.52 14.78; C129 5.92 11.60 15.55; H130 4.71 8.54 15.15; H131 4.85 9.55 16.59; H132 6.31 8.94 15.81; H133 6.91 11.32 15.96; H134 5.28 11.86 16.42; H135 6.07 12.49 14.94"}, "difference_spectrum": {"about": "r²SCAN+rVV10's harmonic spectrum of the moving groups alone, after the step less before, for a field along the normal, with Gaussian lines 20 cm⁻¹ wide at half height. These are its largest peaks above 1020 cm⁻¹ that come from the bands given, each as the km/mol of one line of the same height. A band that only shifts makes a loss beside a gain, though one of the two can be too low or too weak to be listed. Gases aren't included. Nor are any groups that were held, whose intensities can change by as much or more, as an adsorbate screens or turns them.", "peaks": [{"per_cm": 3101, "gain": 9.1, "mostly": "antisymmetric C–H stretch of CH₃ on Si"}, {"per_cm": 3078, "gain": 5.5, "mostly": "C–H stretch of CH₃ on N"}, {"per_cm": 3035, "gain": 16, "mostly": "antisymmetric C–H stretch of CH₃ on N"}, {"per_cm": 2988, "gain": 28, "mostly": "symmetric C–H stretch of CH₃ on N"}, {"per_cm": 2909, "gain": 91, "mostly": "symmetric C–H stretch of CH₃ on N"}, {"per_cm": 1499, "gain": 7.6, "mostly": "antisymmetric deformation of CH₃ on N"}, {"per_cm": 1470, "gain": 4.1, "mostly": "antisymmetric deformation of CH₃ on N"}, {"per_cm": 1445, "gain": 3.2, "mostly": "antisymmetric deformation of CH₃ on Si"}, {"per_cm": 1256, "gain": 25, "mostly": "rock of CH₃ on N"}, {"per_cm": 1140, "gain": 1.3, "mostly": "rock of CH₃ on N"}]}, "notes": ["No bands were calculated before the step, where the reacting site has only bare atoms."], "run_times": ["r²SCAN+rVV10 relaxation in VASP, after a rough warm-up in PBEsol (135 atoms): 1,629 s on 32 vCPUs (Intel Xeon).", "r²SCAN+rVV10 force constants and dipole derivatives by finite differences in VASP, after a rough warm-up in PBEsol, 10 runs (135 atoms): 2,219 to 9,751 s each on 32 vCPUs (AMD EPYC, Intel Xeon).", "rev-vdW-DF2 relaxation in VASP, after a rough warm-up in PBEsol (135 atoms): 2,708 s on 16 vCPUs (AMD EPYC).", "rev-vdW-DF2 force constants and dipole derivatives by finite differences in VASP, after a rough warm-up in PBEsol, 5 runs (135 atoms): 8,549 to 12,018 s each on 16 vCPUs (AMD EPYC, Intel Xeon).", "PBEsol relaxation in VASP, after a rough warm-up in PBEsol (135 atoms): 1,592 s on 16 vCPUs (AMD EPYC).", "PBEsol force constants and dipole derivatives by finite differences in VASP, after a rough warm-up in PBEsol, 5 runs (135 atoms): 3,492 to 6,677 s each on 16 vCPUs (AMD EPYC, Intel Xeon).", "PBEsol Born charges by perturbation theory in VASP, after a rough warm-up in PBEsol (135 atoms): 7,040 s on 16 vCPUs (AMD EPYC)."]}